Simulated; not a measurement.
{"formula": "K3CaCe2S6", "space_group": "C2/m", "property": "relaxed structure and formation energy", "method": {"name": "r²SCAN+rVV10", "program": "dft", "known_error": "On compounds with a large volume per atom in our tests, it missed measured formation enthalpies by 0.06 eV per atom and volumes by 1.7% on average. Its competing phases and elements may have used any of our builds. Put on one zero, their energies agreed within 0.13 meV per atom in nine of ten, but about one magnetic run in fifty ended in another state."}, "notes": ["A learned potential took the relaxation's first steps, and DFT finished it. No distortion of lower symmetry was looked for, except any that an order of spins or orbitals brings, so the crystal may be unstable against one.", "The hull is built from a list of measured and predicted phases of these elements, in the same method. Most of those were relaxed by a learned potential and then loosely by DFT, which in a few left the potential's cell as it was.", "The states at the Fermi level are averaged over about 0.1 eV.", "A label such as K1 counts that element's sites, in the structure's order.", "The formation energy is relative to bcc K, fcc Ca, fcc Ce and orthorhombic S₈.", "Our list of phases has no other structure of this formula, so none was compared.", "r²SCAN leaves the 4f electron of trivalent Ce at the Fermi level, which can make an insulator a metal. A partly filled 4f shell has several states in r²SCAN, and a calculation can end in one that is up to 0.1 eV per atom above the lowest.", "r²SCAN+rVV10 can give a metal moments that are too large, or that the real one lacks, and can choose the wrong order.", "The moment on Ce is the spin alone, without the orbital moment, which opposes the spin and is usually larger."], "caution": "Some of these results are doubtful; see the notes after them.", "structure": {"cell": {"a": 7.174, "b": 12.417, "c": 7.617, "beta": 108.27}, "sites": [["K", "2a", 0, 0, 0], ["K", "4g", 0, 0.3364, 0], ["Ca", "2d", 0, 0.5, 0.5], ["Ce", "4h", 0, 0.1671, 0.5], ["S", "4i", 0.2277, 0, 0.706], ["S", "8j", 0.2395, 0.3292, 0.7067]], "relaxed_in": "r²SCAN+rVV10", "before_relaxation": {"source": "a calculated one from the Alexandria database", "space_group": "C2/m", "cell": {"a": 7.227, "b": 12.517, "c": 7.715, "beta": 108.19}, "sites": [["K", "2a", 0, 0, 0], ["K", "4g", 0, 0.3359, 0], ["Ca", "2d", 0, 0.5, 0.5], ["Ce", "4h", 0, 0.1669, 0.5], ["S", "4i", 0.2255, 0, 0.7034], ["S", "8j", 0.2392, 0.3288, 0.7037]]}}, "values": {"formation_energy_eV_per_atom": -2.071, "energy_above_hull_meV_per_atom": 0, "cohesive_energy_eV_per_atom": 4.75, "band_gap_eV": 0.0, "states_at_fermi_level_per_eV_per_atom": 0.89, "unenhanced_sommerfeld_coefficient_mJ_per_K2_per_mol_of_atoms": 2.11, "density_g_per_cm3": 3.25, "volume_Å3_per_atom": 26.85, "magnetic_order": "antiferromagnetic", "kind_of_order_is_decided_in_this_method": false, "net_moment_μB_per_formula_unit": 0.0, "dimensions_of_bonding": 3, "is_polar": false, "nearest_neighbours_Å": {"Ce–S": 2.79, "Ca–S": 2.86, "K–S": 3.16}, "neighbours": {"K1": "6 S (2 at 3.16 and 4 at 3.22 Å) [KS₆ octahedron, angles 80 to 100°]", "K2": "6 S (2 at 3.18, 2 at 3.20 and 2 at 3.22 Å) [KS₆ octahedron, angles 80 to 101°]", "Ca": "6 S (2 at 2.86 and 4 at 2.87 Å) [CaS₆ octahedron, angles 85 to 95°]", "Ce": "6 S (2 at 2.79 and 4 at 2.80 Å) [CeS₆ octahedron, angles 84 to 94°]", "S1": "2 Ce at 2.80 Å, 1 Ca at 2.86 Å and 3 K (1 at 3.16 and 2 at 3.20 Å)", "S2": "2 Ce at 2.79 and 2.80 Å, 1 Ca at 2.87 Å and 3 K (1 at 3.18 and 2 at 3.22 Å)"}, "lowest_mixture_of_other_formulas": [{"formula": "K4CaCe3S8", "space_group": "R-3m", "share_of_atoms": 0.667, "formation_energy_eV_per_atom": -2.092, "structure_is_from": "Alexandria"}, {"formula": "K2CeS3", "space_group": "C2/m", "share_of_atoms": 0.25, "formation_energy_eV_per_atom": -1.848, "structure_is_from": "Alexandria"}, {"formula": "CaS", "space_group": "Fm-3m", "share_of_atoms": 0.083, "formation_energy_eV_per_atom": -2.485, "structure_is_from": "the Materials Project"}], "energy_above_that_mixture_meV_per_atom": -8}, "notes_on_the_results": {"notes": ["Through its 6 S, Ca shares edges with 6 Ce. Through its 6 S, Ce shares edges with 3 Ca and 3 Ce. That count leaves out K.", "The relaxed crystal is itself among the listed phases, one from Alexandria.", "The magnetic order is undecided, since the states that were compared may fill their orbitals differently.", "Any gap is under 0.05 eV. Its Fermi level lies less than 0.1 eV above a gap of about 1.3 eV, with 2 electrons between them for every 24 atoms, and less than 0.1 eV below a gap of about 0.6 eV, with 2 holes between them for every 24 atoms."]}, "run_times": {"relaxation_and_ground_state": ["The learned potential PET-MAD, first guess at the structure, which DFT may not use (12 atoms): 10 s on 4 vCPUs (AMD EPYC).", "r²SCAN+rVV10 single point (12 atoms, 30 k-points, spin-polarised): 25 s on 4 vCPUs (AMD EPYC).", "r²SCAN+rVV10 single point, 15 runs: from 14 s (12 atoms, 180 k-points, light settings) to 77 s (24 atoms, 144 k-points, spin-polarised) on 16 vCPUs (AMD EPYC), summing to 6.8 min.", "r²SCAN+rVV10 relaxation (12 atoms, 5×5×5 k-mesh, spin-polarised, 5 steps): 26 s on 16 vCPUs (AMD EPYC).", "r²SCAN+rVV10 single point, 2 runs (24 atoms, spin-polarised): 41 s (80 k-points, light settings) and 1.9 min (144 k-points) on 16 vCPUs (AMD EPYC).", "r²SCAN+rVV10 single point with band energies (24 atoms, 144 k-points, bands at 229 k-points, spin-polarised): 2.6 min on 16 vCPUs (AMD EPYC).", "Together these used 3.3 vCPU-hours."]}}